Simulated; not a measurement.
{"series": "Dopants on 6.25% of the B sites of BP (2.7×10²¹ cm⁻³)", "what_changes": "the dopant", "about": "These values are gathered from the members' own records, and the series may have further members that aren't given here. A pair of members is compared in the methods that have both. The methods disagree on it if two put it in opposite orders, each by more than any stated margin, and it's otherwise too close to tell if one is within that margin. Signs are counted likewise. A percentage is null where the mean size is within the margin. Agreement between methods doesn't show that they're right.", "quantities": [{"quantity": "free electrons for each dopant, with holes negative", "methods_and_checks": ["Plane-wave PAW calculations in VASP 6.6.1 (our patched build) of ordered supercells with the undoped lattice, on r²SCAN's structures (with rVV10 in a layered host), with no spin–orbit coupling. Our own script unfolds their bands onto the host's."], "members": [{"member": "Be", "note": "In HSE06, r²SCAN, TASK and LAK its effect on the Fermi level is uncertain.", "HSE06": -1.0, "r²SCAN": -1.0, "TASK": -1.0, "LAK": -1.0}, {"member": "C", "note": "In HSE06, r²SCAN, TASK and LAK its effect on the Fermi level is uncertain.", "HSE06": 1.0, "r²SCAN": 1.0, "TASK": 1.0, "LAK": 1.0}, {"member": "Mg", "note": "In HSE06 and LAK its carriers are neither clearly free nor clearly bound. In TASK its effect on the Fermi level is uncertain. In HSE06 and LAK a band edge isn't well defined. In TASK it mixes so much with the band that its mass is rough.", "r²SCAN": -1.0, "TASK": -1.0}, {"member": "Si", "note": "In HSE06, r²SCAN, TASK and LAK its effect on the Fermi level is uncertain.", "HSE06": 1.0, "r²SCAN": 1.0, "TASK": 1.0, "LAK": 1.0}, {"member": "Ge", "note": "In HSE06, r²SCAN, TASK and LAK its effect on the Fermi level is uncertain.", "HSE06": 1.0, "r²SCAN": 1.0, "TASK": 1.0, "LAK": 1.0}, {"member": "Cd", "note": "In HSE06, r²SCAN, TASK and LAK its carriers are neither clearly free nor clearly bound. In HSE06, r²SCAN, TASK and LAK a band edge isn't well defined."}, {"member": "Sn", "note": "In HSE06, r²SCAN, TASK and LAK its effect on the Fermi level is uncertain.", "HSE06": 1.0, "r²SCAN": 1.0, "TASK": 1.0, "LAK": 1.0}], "agreement": {"margin": 0.15, "all methods": {"on_each_member's_sign": {"agree": 6, "disagree": 0}, "on_each_pair's_order": {"agree": 8, "disagree": 0, "too_close_to_tell": 7}}, "TASK against r²SCAN": {"on_each_member's_sign": {"agree": 6, "disagree": 0}, "on_each_pair's_order": {"agree": 8, "disagree": 0, "too_close_to_tell": 7}, "mean_difference": 0.0, "mean_absolute_difference_as_percent_of_the_mean_size": 0.0, "mean_absolute_difference_in_changes_between_members_as_percent_of_their_mean_size": 0.0}, "HSE06 against r²SCAN": {"on_each_member's_sign": {"agree": 5, "disagree": 0}, "on_each_pair's_order": {"agree": 4, "disagree": 0, "too_close_to_tell": 6}, "mean_difference": 0.0, "mean_absolute_difference_as_percent_of_the_mean_size": 0.0, "mean_absolute_difference_in_changes_between_members_as_percent_of_their_mean_size": 0.0}, "LAK against r²SCAN": {"on_each_member's_sign": {"agree": 5, "disagree": 0}, "on_each_pair's_order": {"agree": 4, "disagree": 0, "too_close_to_tell": 6}, "mean_difference": 0.0, "mean_absolute_difference_as_percent_of_the_mean_size": 0.0, "mean_absolute_difference_in_changes_between_members_as_percent_of_their_mean_size": 0.0}}}, {"quantity": "the change in the gap between the host's band edges, at the undoped lattice, in eV", "methods_and_checks": ["Plane-wave PAW calculations in VASP 6.6.1 (our patched build) of ordered supercells with the undoped lattice, on r²SCAN's structures (with rVV10 in a layered host), with no spin–orbit coupling. Our own script unfolds their bands onto the host's. None of these functionals has the carriers' dynamical screening, which narrows a real doped crystal's gap, and only the hybrid has part of their exchange. The gap's narrowing by carriers missed our check: for Si in β-Ga₂O₃ and Zn in GaAs, HSE06 gave only about 12% of that inferred from measurements, and the meta-GGAs about 5%. For 11 isovalent dopants in tetrahedral hosts and In₂O₃, HSE06's change of gap, with the lattice free, always had the measured sign, and a median error of 0.02 eV, or 18% (15 to 34% in the meta-GGAs). It missed our check on the differences between one host's dopants. The array's shape matters. For 147 dopants in two shapes of cell, scaled to one concentration, r²SCAN's change of gap differed by a median of 0.012 eV (28% of it), and for one in ten by over 0.04 eV, or more than its own size. The edges are the host's own, at Γ and at 0.82 of the way from Γ to X, and each is the mean of any states that the dopant splits, at one k-point of the cell. Its own states, a split-off one or another valley may lie further into the gap."], "members": [{"member": "Be", "note": "In HSE06, r²SCAN, TASK and LAK its effect on the Fermi level is uncertain.", "HSE06": -0.186, "r²SCAN": -0.09, "TASK": -0.091, "LAK": -0.102}, {"member": "C", "note": "In HSE06, r²SCAN, TASK and LAK its effect on the Fermi level is uncertain.", "HSE06": -0.127, "r²SCAN": -0.071, "TASK": -0.099, "LAK": -0.086}, {"member": "Mg", "note": "In HSE06 and LAK its carriers are neither clearly free nor clearly bound. In TASK its effect on the Fermi level is uncertain. In HSE06 and LAK a band edge isn't well defined. In TASK it mixes so much with the band that its mass is rough.", "r²SCAN": -0.355, "TASK": -0.323}, {"member": "Si", "note": "In HSE06, r²SCAN, TASK and LAK its effect on the Fermi level is uncertain.", "HSE06": -0.179, "r²SCAN": -0.119, "TASK": -0.128, "LAK": -0.131}, {"member": "Ge", "note": "In HSE06, r²SCAN, TASK and LAK its effect on the Fermi level is uncertain.", "HSE06": -0.249, "r²SCAN": -0.18, "TASK": -0.208, "LAK": -0.201}, {"member": "Cd", "note": "In HSE06, r²SCAN, TASK and LAK its carriers are neither clearly free nor clearly bound. In HSE06, r²SCAN, TASK and LAK a band edge isn't well defined."}, {"member": "Sn", "note": "In HSE06, r²SCAN, TASK and LAK its effect on the Fermi level is uncertain.", "HSE06": -0.362, "r²SCAN": -0.286, "TASK": -0.334, "LAK": -0.334}], "agreement": {"margin": 0.01, "all methods": {"on_each_member's_sign": {"agree": 6, "disagree": 0}, "on_each_pair's_order": {"agree": 12, "disagree": 1, "too_close_to_tell": 2}}, "TASK against r²SCAN": {"on_each_member's_sign": {"agree": 6, "disagree": 0}, "on_each_pair's_order": {"agree": 13, "disagree": 1, "too_close_to_tell": 1}, "mean_difference": -0.0137, "mean_absolute_difference_as_percent_of_the_mean_size": 13.3, "mean_absolute_difference_in_changes_between_members_as_percent_of_their_mean_size": 24.2}, "HSE06 against r²SCAN": {"on_each_member's_sign": {"agree": 5, "disagree": 0}, "on_each_pair's_order": {"agree": 9, "disagree": 0, "too_close_to_tell": 1}, "mean_difference": -0.0714, "mean_absolute_difference_as_percent_of_the_mean_size": 47.9, "mean_absolute_difference_in_changes_between_members_as_percent_of_their_mean_size": 18.5}, "LAK against r²SCAN": {"on_each_member's_sign": {"agree": 5, "disagree": 0}, "on_each_pair's_order": {"agree": 10, "disagree": 0}, "mean_difference": -0.0216, "mean_absolute_difference_as_percent_of_the_mean_size": 14.5, "mean_absolute_difference_in_changes_between_members_as_percent_of_their_mean_size": 15.6}}}, {"quantity": "the change in the gap once the lattice is free, in eV", "methods_and_checks": ["Plane-wave PAW calculations in VASP 6.6.1 (our patched build) of ordered supercells with the undoped lattice, on r²SCAN's structures (with rVV10 in a layered host), with no spin–orbit coupling. Our own script unfolds their bands onto the host's. None of these functionals has the carriers' dynamical screening, which narrows a real doped crystal's gap, and only the hybrid has part of their exchange. The gap's narrowing by carriers missed our check: for Si in β-Ga₂O₃ and Zn in GaAs, HSE06 gave only about 12% of that inferred from measurements, and the meta-GGAs about 5%. For 11 isovalent dopants in tetrahedral hosts and In₂O₃, HSE06's change of gap, with the lattice free, always had the measured sign, and a median error of 0.02 eV, or 18% (15 to 34% in the meta-GGAs). It missed our check on the differences between one host's dopants. The array's shape matters. For 147 dopants in two shapes of cell, scaled to one concentration, r²SCAN's change of gap differed by a median of 0.012 eV (28% of it), and for one in ten by over 0.04 eV, or more than its own size. The edges are the host's own, at Γ and at 0.82 of the way from Γ to X, and each is the mean of any states that the dopant splits, at one k-point of the cell. Its own states, a split-off one or another valley may lie further into the gap. To that is added the undoped host's change of gap, in r²SCAN, under the strain that would free the doped cell."], "members": [{"member": "Be", "note": "In HSE06, r²SCAN, TASK and LAK its effect on the Fermi level is uncertain.", "HSE06": -0.165, "r²SCAN": -0.07, "TASK": -0.071, "LAK": -0.081}, {"member": "C", "note": "In HSE06, r²SCAN, TASK and LAK its effect on the Fermi level is uncertain.", "HSE06": -0.145, "r²SCAN": -0.088, "TASK": -0.116, "LAK": -0.103}, {"member": "Mg", "note": "In HSE06 and LAK its carriers are neither clearly free nor clearly bound. In TASK its effect on the Fermi level is uncertain. In HSE06 and LAK a band edge isn't well defined. In TASK it mixes so much with the band that its mass is rough.", "r²SCAN": -0.287, "TASK": -0.255}, {"member": "Si", "note": "In HSE06, r²SCAN, TASK and LAK its effect on the Fermi level is uncertain.", "HSE06": -0.137, "r²SCAN": -0.077, "TASK": -0.086, "LAK": -0.089}, {"member": "Ge", "note": "In HSE06, r²SCAN, TASK and LAK its effect on the Fermi level is uncertain.", "HSE06": -0.199, "r²SCAN": -0.13, "TASK": -0.157, "LAK": -0.15}, {"member": "Cd", "note": "In HSE06, r²SCAN, TASK and LAK its carriers are neither clearly free nor clearly bound. In HSE06, r²SCAN, TASK and LAK a band edge isn't well defined."}, {"member": "Sn", "note": "In HSE06, r²SCAN, TASK and LAK its effect on the Fermi level is uncertain.", "HSE06": -0.281, "r²SCAN": -0.205, "TASK": -0.253, "LAK": -0.253}], "agreement": {"margin": 0.01, "all methods": {"on_each_member's_sign": {"agree": 6, "disagree": 0}, "on_each_pair's_order": {"agree": 11, "disagree": 2, "too_close_to_tell": 2}}, "TASK against r²SCAN": {"on_each_member's_sign": {"agree": 6, "disagree": 0}, "on_each_pair's_order": {"agree": 13, "disagree": 0, "too_close_to_tell": 2}, "mean_difference": -0.0135, "mean_absolute_difference_as_percent_of_the_mean_size": 16.9, "mean_absolute_difference_in_changes_between_members_as_percent_of_their_mean_size": 33.0}, "HSE06 against r²SCAN": {"on_each_member's_sign": {"agree": 5, "disagree": 0}, "on_each_pair's_order": {"agree": 7, "disagree": 1, "too_close_to_tell": 2}, "mean_difference": -0.0714, "mean_absolute_difference_as_percent_of_the_mean_size": 62.6, "mean_absolute_difference_in_changes_between_members_as_percent_of_their_mean_size": 28.5}, "LAK against r²SCAN": {"on_each_member's_sign": {"agree": 5, "disagree": 0}, "on_each_pair's_order": {"agree": 9, "disagree": 0, "too_close_to_tell": 1}, "mean_difference": -0.0212, "mean_absolute_difference_as_percent_of_the_mean_size": 18.6, "mean_absolute_difference_in_changes_between_members_as_percent_of_their_mean_size": 25.4}}}, {"quantity": "the Fermi level's depth into the valence band, in eV", "methods_and_checks": ["Plane-wave PAW calculations in VASP 6.6.1 (our patched build) of ordered supercells with the undoped lattice, on r²SCAN's structures (with rVV10 in a layered host), with no spin–orbit coupling. Our own script unfolds their bands onto the host's. The rise of the absorption edge, or of the Fermi level over the valence edge, missed our check: for 10 donors in oxides and GaN, HSE06's was always above the measured one, by a median of 0.24 eV, or 82%, and the meta-GGAs' by 0.23 to 0.29 eV. It had the right order in 39 of the 41 pairs of one lab's samples that differ by over 0.05 eV. Between two shapes of cell, for 120 donors and acceptors in r²SCAN, the dopant's effect on the Fermi level differed by a median of 0.006 eV (2% of its depth), and for one in ten by over 0.04 eV (9%). Its effect on the mass differed by under 4% of the mass for nine in ten."], "members": [{"member": "Be", "note": "In HSE06, r²SCAN, TASK and LAK its effect on the Fermi level is uncertain.", "HSE06": 0.526, "r²SCAN": 0.505, "TASK": 0.573, "LAK": 0.505}, {"member": "Mg", "note": "In HSE06 and LAK its carriers are neither clearly free nor clearly bound. In TASK its effect on the Fermi level is uncertain. In HSE06 and LAK a band edge isn't well defined. In TASK it mixes so much with the band that its mass is rough.", "TASK": 0.492}]}, {"quantity": "the holes' optical mass, in free electron masses", "methods_and_checks": ["Plane-wave PAW calculations in VASP 6.6.1 (our patched build) of ordered supercells with the undoped lattice, on r²SCAN's structures (with rVV10 in a layered host), with no spin–orbit coupling. Our own script unfolds their bands onto the host's. The masses missed our check against measured plasma energies: for 10 pairs of host and dopant, HSE06's median error was 32%, and the meta-GGAs' 19 to 34%. In HSE06, Mo in In₂O₃ got no mass, and counts as a miss. P in Ge was within 1%, Sn in In₂O₃ about 10% too light, C in GaAs 45% too heavy, and Nb in SrTiO₃ 65% too light. Two labs' masses for Al in ZnO themselves differ by a factor of 1.8. Between two shapes of cell, for 120 donors and acceptors in r²SCAN, the dopant's effect on the Fermi level differed by a median of 0.006 eV (2% of its depth), and for one in ten by over 0.04 eV (9%). Its effect on the mass differed by under 4% of the mass for nine in ten."], "members": [{"member": "Be", "note": "In HSE06, r²SCAN, TASK and LAK its effect on the Fermi level is uncertain.", "HSE06": 0.436, "r²SCAN": 0.451, "TASK": 0.408, "LAK": 0.455}, {"member": "Mg", "note": "In HSE06 and LAK its carriers are neither clearly free nor clearly bound. In TASK its effect on the Fermi level is uncertain. In HSE06 and LAK a band edge isn't well defined. In TASK it mixes so much with the band that its mass is rough.", "TASK": 0.462}]}, {"quantity": "the holes' optical mass over that of the undoped host's rigid bands with as many, less one, in %", "methods_and_checks": ["Plane-wave PAW calculations in VASP 6.6.1 (our patched build) of ordered supercells with the undoped lattice, on r²SCAN's structures (with rVV10 in a layered host), with no spin–orbit coupling. Our own script unfolds their bands onto the host's. Between two shapes of cell, for 120 donors and acceptors in r²SCAN, the dopant's effect on the Fermi level differed by a median of 0.006 eV (2% of its depth), and for one in ten by over 0.04 eV (9%). Its effect on the mass differed by under 4% of the mass for nine in ten."], "members": [{"member": "Be", "note": "In HSE06, r²SCAN, TASK and LAK its effect on the Fermi level is uncertain.", "HSE06": 0.0, "r²SCAN": 2.0, "TASK": 2.0, "LAK": 2.0}, {"member": "Mg", "note": "In HSE06 and LAK its carriers are neither clearly free nor clearly bound. In TASK its effect on the Fermi level is uncertain. In HSE06 and LAK a band edge isn't well defined. In TASK it mixes so much with the band that its mass is rough.", "TASK": 16.0}]}, {"quantity": "the lattice's mean linear strain over the dopants' density, in Å³", "methods_and_checks": ["r²SCAN in VASP 6.6.1 (our patched build): the stress of an ordered supercell, relaxed at the undoped lattice, over the host's stiffness. Against measured lattices, for 17 dopants in Si, Ge, diamond, GaAs, GaSb and two oxides, the median error in the strain over the dopants' density was 0.25 Å³, or 9%, with every sign right, which passed our check. In those oxides, Nb's in SrTiO₃ was 1% too large, and Sn's in In₂O₃ 37% too small. It has no layered host."], "members": [{"member": "Be", "note": "In HSE06, r²SCAN, TASK and LAK its effect on the Fermi level is uncertain.", "r²SCAN": 1.87}, {"member": "C", "note": "In HSE06, r²SCAN, TASK and LAK its effect on the Fermi level is uncertain.", "r²SCAN": -1.55}, {"member": "Mg", "note": "In HSE06 and LAK its carriers are neither clearly free nor clearly bound. In TASK its effect on the Fermi level is uncertain. In HSE06 and LAK a band edge isn't well defined. In TASK it mixes so much with the band that its mass is rough.", "r²SCAN": 6.11}, {"member": "Si", "note": "In HSE06, r²SCAN, TASK and LAK its effect on the Fermi level is uncertain.", "r²SCAN": 3.81}, {"member": "Ge", "note": "In HSE06, r²SCAN, TASK and LAK its effect on the Fermi level is uncertain.", "r²SCAN": 4.55}, {"member": "Cd", "note": "In HSE06, r²SCAN, TASK and LAK its carriers are neither clearly free nor clearly bound. In HSE06, r²SCAN, TASK and LAK a band edge isn't well defined.", "r²SCAN": 6.8}, {"member": "Sn", "note": "In HSE06, r²SCAN, TASK and LAK its effect on the Fermi level is uncertain.", "r²SCAN": 7.32}]}, {"quantity": "the scattering potential for holes, in eV Å³", "methods_and_checks": ["Plane-wave PAW calculations in VASP 6.6.1 (our patched build) of ordered supercells with the undoped lattice, on r²SCAN's structures (with rVV10 in a layered host), with no spin–orbit coupling. Our own script unfolds their bands onto the host's. The array folds host states near the valence edge onto each other, and the dopant's self-consistent potential mixes them. The scattering potential is the root-mean-square matrix element between those that first become nearly level, about 0.48 eV from the edge and 0.98 Å⁻¹ apart, times the cell's volume. Where a second band is nearly level at the same wavevector, the mean includes the element with it too, which may be zero by symmetry. In the Born approximation the rate of scattering between them goes as its square. It isn't a mobility, and says nothing of scattering between other states. It's left out where the dopant mixes them strongly with further levels. It hasn't been checked against measurements."], "members": [{"member": "Be", "note": "In HSE06, r²SCAN, TASK and LAK its effect on the Fermi level is uncertain.", "HSE06": 90.0, "r²SCAN": 80.0, "TASK": 84.0, "LAK": 84.0}, {"member": "Mg", "note": "In HSE06 and LAK its carriers are neither clearly free nor clearly bound. In TASK its effect on the Fermi level is uncertain. In HSE06 and LAK a band edge isn't well defined. In TASK it mixes so much with the band that its mass is rough.", "r²SCAN": 160.0, "TASK": 160.0}], "agreement": {"margin": 10.0, "all methods": {"on_each_member's_sign": {"agree": 2, "disagree": 0}, "on_each_pair's_order": {"agree": 1, "disagree": 0}}, "TASK against r²SCAN": {"on_each_member's_sign": {"agree": 2, "disagree": 0}, "on_each_pair's_order": {"agree": 1, "disagree": 0}, "mean_difference": 2.0, "mean_absolute_difference_as_percent_of_the_mean_size": 1.7, "mean_absolute_difference_in_changes_between_members_as_percent_of_their_mean_size": 5.0}}}, {"quantity": "the Fermi level's depth into the conduction band, in eV", "methods_and_checks": ["Plane-wave PAW calculations in VASP 6.6.1 (our patched build) of ordered supercells with the undoped lattice, on r²SCAN's structures (with rVV10 in a layered host), with no spin–orbit coupling. Our own script unfolds their bands onto the host's. The rise of the absorption edge, or of the Fermi level over the valence edge, missed our check: for 10 donors in oxides and GaN, HSE06's was always above the measured one, by a median of 0.24 eV, or 82%, and the meta-GGAs' by 0.23 to 0.29 eV. It had the right order in 39 of the 41 pairs of one lab's samples that differ by over 0.05 eV. Between two shapes of cell, for 120 donors and acceptors in r²SCAN, the dopant's effect on the Fermi level differed by a median of 0.006 eV (2% of its depth), and for one in ten by over 0.04 eV (9%). Its effect on the mass differed by under 4% of the mass for nine in ten."], "members": [{"member": "C", "note": "In HSE06, r²SCAN, TASK and LAK its effect on the Fermi level is uncertain.", "HSE06": 0.472, "r²SCAN": 0.452, "TASK": 0.484, "LAK": 0.445}, {"member": "Si", "note": "In HSE06, r²SCAN, TASK and LAK its effect on the Fermi level is uncertain.", "HSE06": 0.488, "r²SCAN": 0.472, "TASK": 0.5, "LAK": 0.465}, {"member": "Ge", "note": "In HSE06, r²SCAN, TASK and LAK its effect on the Fermi level is uncertain.", "HSE06": 0.499, "r²SCAN": 0.481, "TASK": 0.516, "LAK": 0.478}, {"member": "Sn", "note": "In HSE06, r²SCAN, TASK and LAK its effect on the Fermi level is uncertain.", "HSE06": 0.497, "r²SCAN": 0.479, "TASK": 0.522, "LAK": 0.481}], "agreement": {"margin": 0.03, "all methods": {"on_each_member's_sign": {"agree": 4, "disagree": 0}, "on_each_pair's_order": {"agree": 0, "disagree": 0, "too_close_to_tell": 6}}, "r²SCAN against HSE06": {"on_each_member's_sign": {"agree": 4, "disagree": 0}, "on_each_pair's_order": {"agree": 0, "disagree": 0, "too_close_to_tell": 6}, "mean_difference": -0.018, "mean_absolute_difference_as_percent_of_the_mean_size": 3.7, "mean_absolute_difference_in_changes_between_members_as_percent_of_their_mean_size": null}, "TASK against HSE06": {"on_each_member's_sign": {"agree": 4, "disagree": 0}, "on_each_pair's_order": {"agree": 0, "disagree": 0, "too_close_to_tell": 6}, "mean_difference": 0.0165, "mean_absolute_difference_as_percent_of_the_mean_size": 3.4, "mean_absolute_difference_in_changes_between_members_as_percent_of_their_mean_size": null}, "LAK against HSE06": {"on_each_member's_sign": {"agree": 4, "disagree": 0}, "on_each_pair's_order": {"agree": 0, "disagree": 0, "too_close_to_tell": 6}, "mean_difference": -0.0217, "mean_absolute_difference_as_percent_of_the_mean_size": 4.4, "mean_absolute_difference_in_changes_between_members_as_percent_of_their_mean_size": null}}}, {"quantity": "the electrons' optical mass, in free electron masses", "methods_and_checks": ["Plane-wave PAW calculations in VASP 6.6.1 (our patched build) of ordered supercells with the undoped lattice, on r²SCAN's structures (with rVV10 in a layered host), with no spin–orbit coupling. Our own script unfolds their bands onto the host's. The masses missed our check against measured plasma energies: for 10 pairs of host and dopant, HSE06's median error was 32%, and the meta-GGAs' 19 to 34%. In HSE06, Mo in In₂O₃ got no mass, and counts as a miss. P in Ge was within 1%, Sn in In₂O₃ about 10% too light, C in GaAs 45% too heavy, and Nb in SrTiO₃ 65% too light. Two labs' masses for Al in ZnO themselves differ by a factor of 1.8. Between two shapes of cell, for 120 donors and acceptors in r²SCAN, the dopant's effect on the Fermi level differed by a median of 0.006 eV (2% of its depth), and for one in ten by over 0.04 eV (9%). Its effect on the mass differed by under 4% of the mass for nine in ten."], "members": [{"member": "C", "note": "In HSE06, r²SCAN, TASK and LAK its effect on the Fermi level is uncertain.", "HSE06": 0.433, "r²SCAN": 0.455, "TASK": 0.428, "LAK": 0.466}, {"member": "Si", "note": "In HSE06, r²SCAN, TASK and LAK its effect on the Fermi level is uncertain.", "HSE06": 0.428, "r²SCAN": 0.445, "TASK": 0.42, "LAK": 0.453}, {"member": "Ge", "note": "In HSE06, r²SCAN, TASK and LAK its effect on the Fermi level is uncertain.", "HSE06": 0.419, "r²SCAN": 0.437, "TASK": 0.41, "LAK": 0.444}, {"member": "Sn", "note": "In HSE06, r²SCAN, TASK and LAK its effect on the Fermi level is uncertain.", "HSE06": 0.429, "r²SCAN": 0.447, "TASK": 0.416, "LAK": 0.452}], "agreement": {"margin": 0.03, "all methods": {"on_each_member's_sign": {"agree": 4, "disagree": 0}, "on_each_pair's_order": {"agree": 0, "disagree": 0, "too_close_to_tell": 6}}, "r²SCAN against HSE06": {"on_each_member's_sign": {"agree": 4, "disagree": 0}, "on_each_pair's_order": {"agree": 0, "disagree": 0, "too_close_to_tell": 6}, "mean_difference": 0.0188, "mean_absolute_difference_as_percent_of_the_mean_size": 4.4, "mean_absolute_difference_in_changes_between_members_as_percent_of_their_mean_size": null}, "TASK against HSE06": {"on_each_member's_sign": {"agree": 4, "disagree": 0}, "on_each_pair's_order": {"agree": 0, "disagree": 0, "too_close_to_tell": 6}, "mean_difference": -0.00875, "mean_absolute_difference_as_percent_of_the_mean_size": 2.0, "mean_absolute_difference_in_changes_between_members_as_percent_of_their_mean_size": null}, "LAK against HSE06": {"on_each_member's_sign": {"agree": 4, "disagree": 0}, "on_each_pair's_order": {"agree": 0, "disagree": 0, "too_close_to_tell": 6}, "mean_difference": 0.0265, "mean_absolute_difference_as_percent_of_the_mean_size": 6.2, "mean_absolute_difference_in_changes_between_members_as_percent_of_their_mean_size": null}}}, {"quantity": "the electrons' optical mass over that of the undoped host's rigid bands with as many, less one, in %", "methods_and_checks": ["Plane-wave PAW calculations in VASP 6.6.1 (our patched build) of ordered supercells with the undoped lattice, on r²SCAN's structures (with rVV10 in a layered host), with no spin–orbit coupling. Our own script unfolds their bands onto the host's. Between two shapes of cell, for 120 donors and acceptors in r²SCAN, the dopant's effect on the Fermi level differed by a median of 0.006 eV (2% of its depth), and for one in ten by over 0.04 eV (9%). Its effect on the mass differed by under 4% of the mass for nine in ten."], "members": [{"member": "C", "note": "In HSE06, r²SCAN, TASK and LAK its effect on the Fermi level is uncertain.", "HSE06": 0.0, "r²SCAN": 3.0, "TASK": 3.0, "LAK": 3.0}, {"member": "Si", "note": "In HSE06, r²SCAN, TASK and LAK its effect on the Fermi level is uncertain.", "HSE06": -1.0, "r²SCAN": 1.0, "TASK": 1.0, "LAK": 1.0}, {"member": "Ge", "note": "In HSE06, r²SCAN, TASK and LAK its effect on the Fermi level is uncertain.", "HSE06": -3.0, "r²SCAN": -1.0, "TASK": -2.0, "LAK": -2.0}, {"member": "Sn", "note": "In HSE06, r²SCAN, TASK and LAK its effect on the Fermi level is uncertain.", "HSE06": -1.0, "r²SCAN": 1.0, "TASK": 0.0, "LAK": 0.0}], "agreement": {"margin": 8.0, "all methods": {"on_each_member's_sign": {"agree": 0, "disagree": 0, "too_close_to_tell": 4}, "on_each_pair's_order": {"agree": 0, "disagree": 0, "too_close_to_tell": 6}}, "r²SCAN against HSE06": {"on_each_member's_sign": {"agree": 0, "disagree": 0, "too_close_to_tell": 4}, "on_each_pair's_order": {"agree": 0, "disagree": 0, "too_close_to_tell": 6}, "mean_difference": 2.25, "mean_absolute_difference_as_percent_of_the_mean_size": null, "mean_absolute_difference_in_changes_between_members_as_percent_of_their_mean_size": null}, "TASK against HSE06": {"on_each_member's_sign": {"agree": 0, "disagree": 0, "too_close_to_tell": 4}, "on_each_pair's_order": {"agree": 0, "disagree": 0, "too_close_to_tell": 6}, "mean_difference": 1.75, "mean_absolute_difference_as_percent_of_the_mean_size": null, "mean_absolute_difference_in_changes_between_members_as_percent_of_their_mean_size": null}, "LAK against HSE06": {"on_each_member's_sign": {"agree": 0, "disagree": 0, "too_close_to_tell": 4}, "on_each_pair's_order": {"agree": 0, "disagree": 0, "too_close_to_tell": 6}, "mean_difference": 1.75, "mean_absolute_difference_as_percent_of_the_mean_size": null, "mean_absolute_difference_in_changes_between_members_as_percent_of_their_mean_size": null}}}, {"quantity": "the scattering potential for electrons, in eV Å³", "methods_and_checks": ["Plane-wave PAW calculations in VASP 6.6.1 (our patched build) of ordered supercells with the undoped lattice, on r²SCAN's structures (with rVV10 in a layered host), with no spin–orbit coupling. Our own script unfolds their bands onto the host's. The array folds host states near the conduction edge onto each other, and the dopant's self-consistent potential mixes them. The scattering potential is the root-mean-square matrix element between those that first become nearly level, about 0.10 eV from the edge and 1.39 Å⁻¹ apart, times the cell's volume. Where a second band is nearly level at the same wavevector, the mean includes the element with it too, which may be zero by symmetry. In the Born approximation the rate of scattering between them goes as its square. It isn't a mobility, and says nothing of scattering between other states. It's left out where the dopant mixes them strongly with further levels. It hasn't been checked against measurements."], "members": [{"member": "C", "note": "In HSE06, r²SCAN, TASK and LAK its effect on the Fermi level is uncertain.", "HSE06": 69.0, "r²SCAN": 62.0, "TASK": 70.0, "LAK": 65.0}, {"member": "Si", "note": "In HSE06, r²SCAN, TASK and LAK its effect on the Fermi level is uncertain.", "HSE06": 37.0, "r²SCAN": 34.0, "TASK": 33.0, "LAK": 36.0}, {"member": "Ge", "note": "In HSE06, r²SCAN, TASK and LAK its effect on the Fermi level is uncertain.", "HSE06": 87.0, "r²SCAN": 80.0, "TASK": 89.0, "LAK": 83.0}, {"member": "Sn", "note": "In HSE06, r²SCAN, TASK and LAK its effect on the Fermi level is uncertain.", "HSE06": 100.0, "r²SCAN": 94.0, "TASK": 110.0, "LAK": 99.0}], "agreement": {"margin": 10.0, "all methods": {"on_each_member's_sign": {"agree": 4, "disagree": 0}, "on_each_pair's_order": {"agree": 6, "disagree": 0}}, "r²SCAN against HSE06": {"on_each_member's_sign": {"agree": 4, "disagree": 0}, "on_each_pair's_order": {"agree": 6, "disagree": 0}, "mean_difference": -5.75, "mean_absolute_difference_as_percent_of_the_mean_size": 7.8, "mean_absolute_difference_in_changes_between_members_as_percent_of_their_mean_size": 6.3}, "TASK against HSE06": {"on_each_member's_sign": {"agree": 4, "disagree": 0}, "on_each_pair's_order": {"agree": 6, "disagree": 0}, "mean_difference": 2.25, "mean_absolute_difference_as_percent_of_the_mean_size": 5.8, "mean_absolute_difference_in_changes_between_members_as_percent_of_their_mean_size": 20.8}, "LAK against HSE06": {"on_each_member's_sign": {"agree": 4, "disagree": 0}, "on_each_pair's_order": {"agree": 6, "disagree": 0}, "mean_difference": -2.5, "mean_absolute_difference_as_percent_of_the_mean_size": 3.4, "mean_absolute_difference_in_changes_between_members_as_percent_of_their_mean_size": 5.8}}}]}